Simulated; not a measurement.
{"property": "hyperfine couplings of a paramagnetic defect, as ESR and ENDOR would see them", "host": "hafnon, HfSiO₄", "formula": "HfSiO4", "defect": "a vacancy of Si", "symbol": "v_Si", "charge": 2, "spin_S": "2", "method": "Every coupling is calculated by DFT, and not measured, in the plane-wave PAW program VASP 6.6.1 (a patched build), with the tensors as in Szász, Hornos, Marsman and Gali (Phys. Rev. B 88, 075202). Each is under its method's name: the screened hybrid HSE06; DD-PBE0, an unscreened hybrid with a share of 1/ε∞ = 0.269 of exact exchange (with ε∞ from r²SCAN in our DFT code); the meta-GGA r²SCAN; or the GGA PBEsol. With less exact exchange a trapped carrier tends to spread further. The cell has 180 sites, on r²SCAN's lattice from our DFT code, with the Γ point alone, a cutoff of 400 eV and the PAW files Hf_sv, O and Si_GW. The starting structure and the spin came from an earlier search over sites, shapes and spins, in r²SCAN and HSE06 in our DFT code. HSE06 relaxed it at that spin, aiming at forces under 0.05 eV/Å. Each method was then made self-consistent at that one structure and spin, from HSE06's orbitals. The contact term includes VASP's perturbative term for the core's polarisation at O, which VASP finds with a GGA's potential in every method. It leaves out the frozen core's polarisation at Hf and Si. No quadrupole coupling is given for Hf, as the field gradient there depends too much on the PAW file or on spin–orbit coupling. No zero-field splitting is given, since this method can't give one for spins on heavier atoms or on separate anions. The calculation is scalar-relativistic, with no spin–orbit coupling, and so has no g shift and no orbital term. It has no vibrations either. Nuclear spins, moments and abundances are from EasySpin's table, after Stone (IAEA INDC(NDS)-0658 and 0650).", "lab_check": "For nuclei other than transition-metal guests' own, the method passed its check against 73 measured couplings of 45 centres: HSE06's median error in a coupling's size was 7%, with 65 within 30%. DD-PBE0's was 7%, r²SCAN's 10% and PBEsol's 19%. HSE06's median error in 16 measured quadrupole couplings' sizes was 8%, and 58 of 71 centres had the point group of their source's model. Signs weren't checked, and many of the measured values were read from abstracts or from others' tables. Another 8 measured centres have no finished calculation.", "known_error": "In tests in HSE06 on a few centres, the largest coupling of the atom with the most spin changed by up to 7% in a cell twice as large (5 centres, in SiC, AlN, Si₃N₄ and HfO₂), by up to 3% with a higher cutoff and finer grids (9 centres), and by under 1% when relaxed further (10). In the first two of those tests, weaker couplings changed by up to 11% and 6%. All of those were at the Γ point. For five more centres in smaller cells of InGaZnO₄, In₂O₃ and ZnO, three of them at a mean-value point, the higher cutoff and finer grids changed none by over 4%. In narrower gaps the spin reaches further, and the errors are larger: for Se⁺ in Si, in PBEsol, 512 sites on a mesh changed the nearest Si's coupling by about 20%, and a weaker one by over a factor of two. Each PAW file was tested on a few small radicals or free ions, against all-electron X2C in PySCF in the same functional, with the coupling's operator by our own code. Each isotope below has VASP's error in a for the worst test with s-like spin, and for the worst with pure p or d spin, whose a comes from polarisation alone, where there was such a test. Those errors are percentages of the all-electron HSE06 value, and a positive one lies on the side away from zero. With p or d spin, much of r²SCAN's and PBEsol's difference from HSE06 in a is this error in the core's treatment, so b and the atoms' spins compare the functionals more fairly. The field gradients weren't tested in that way. Quadrupole couplings of B, Zn, Ga, Ge and In may be somewhat off. Searching 61 defects again, with three times the random moves, found a lower state at 7 of their 183 stable charges (4%).", "definitions": "Couplings are for H = S·A·I, with the state's whole spin S, and include the sign of the isotope's magnetic moment. The isotropic part a is the contact term. The axial part b is half of the dipolar principal value of largest size, so an axial tensor has a + 2b along its axis and a − b across it. At g = 2, 28.0 MHz splits a line by 1 mT. Vzz is the electric field gradient's principal value of largest size, and η is |Vxx − Vyy|/|Vzz|. In the methods other than HSE06, b and Vzz are from the principal values whose axes lie nearest to HSE06's. An atom's spin is the net spin, in electrons, of all the space that is nearer to it than to any other atom, so a vacancy's is shared among its neighbours. The parts by angular momentum are those within its PAW sphere, which misses much of a diffuse orbital and can take in some of a neighbour's. Places are in Å from the defect's middle. They and the axes are in the Cartesian frame of the primitive cell below. A small v is a vacancy.", "notes": ["The search met a lower state, at this charge or another, in which the host had rearranged further or another defect had formed. That state wasn't taken as a start.", "The search left doubts about this state, such as whether the rearranged host holds its carrier as much as the defect does, or whether it's the lowest.", "Another state, with Sz = 1, was relaxed too, and in HSE06 lies 0.16 eV above this one. That one has opposed spins, and so is a mixture of spin states, whose own energies usually lie further apart."], "structure_in_HSE06": {"in_words": "One Si lies between the sites, with 5 O at 1.65 to 1.86 Å. A 4-fold site of Si is empty, 1.48 Å from the Si. A 4-fold site of Si is empty, 2.14 Å from the Si. The two empty sites are 3.61 Å apart. Of the host's other atoms, these have drawn together: O–O from 2.43 to 1.32 Å. A host's atom between the sites, with an empty site beside it, has sometimes just swung aside, with its bonds whole.", "atoms_as_element_x_y_z_spin": ["Si -0.18 0.00 0.15 -0.02", "O 2.35 0.00 -1.75 0.55", "O 1.04 0.00 -1.77 0.48", "O -0.29 0.00 1.79 0.21", "O -1.12 1.16 -0.59 0.01", "O -1.12 -1.16 -0.59 0.01", "O 1.24 1.18 0.44 0.84", "O 1.24 -1.17 0.44 0.84", "O -2.87 -0.01 2.01 0.87", "Hf -1.72 0.00 -2.33 0.00", "Hf 1.79 0.00 2.34 -0.02"]}, "spin_on_all_atoms_by_element": {"HSE06": {"Hf": -0.06, "O": 4.07, "Si": -0.01}, "DD-PBE0": {"Hf": -0.06, "O": 4.07, "Si": -0.01}, "r²SCAN": {"Hf": -0.06, "O": 4.08, "Si": -0.01}, "PBEsol": {"Hf": -0.05, "O": 4.05, "Si": -0.01}}, "isotopes": {"²⁹Si": {"I": "1/2", "γ/2π_MHz/T": -8.465, "natural_abundance_percent": 4.6832, "tests_on_radicals": {"with s-like spin": {"all_electron_a_in_HSE06_MHz": -416, "VASP's_error_percent": {"HSE06": 1, "r²SCAN": -5, "PBEsol": 2}}, "with pure p spin": {"all_electron_a_in_HSE06_MHz": -145, "VASP's_error_percent": {"HSE06": 3, "r²SCAN": -15, "PBEsol": 8}}, "VASP's_error_in_b_in_HSE06_percent": -1}}, "¹⁷O": {"I": "5/2", "γ/2π_MHz/T": -5.774, "Q_barn": -0.0256, "natural_abundance_percent": 0.038, "tests_on_radicals": {"with s-like spin": {"all_electron_a_in_HSE06_MHz": -275, "VASP's_error_percent": {"HSE06": 3, "r²SCAN": 15, "PBEsol": 6}}, "with pure p spin": {"all_electron_a_in_HSE06_MHz": -58.8, "VASP's_error_percent": {"HSE06": 5, "r²SCAN": 69, "PBEsol": 19}}, "VASP's_error_in_b_in_HSE06_percent": 2}}, "¹⁷⁷Hf": {"I": "7/2", "γ/2π_MHz/T": 1.728, "Q_barn": 3.37, "natural_abundance_percent": 18.6, "tests_on_radicals": {"with pure d spin": "none", "with s-like spin": {"all_electron_a_in_HSE06_MHz": 511, "VASP's_error_percent": {"HSE06": 10, "r²SCAN": 10, "PBEsol": 12}}, "VASP's_error_in_b_in_HSE06_percent": -7}}}, "about_the_shells": "No symmetry was imposed on the runs. The approximate point group has those of the crystal's operations that keep the nearby atoms within 0.07 Å (0.2 Å in a flexible network, if its bonds match), and the main spins and their couplings within 15%, in HSE06 or on a mesh if one was run. Spins and tensors are averaged over it, since the supercell and its k-point often have less symmetry than the defect. Where they split like nuclei by more than that, the group found is too low. A shell is the nuclei of one element that lie about as far from the defect's middle and whose principal values match within about 5% of the largest, by symmetry or by chance. Its values are their mean, and its place, neighbours and axis are those of one of them. Only the defect's own atoms, those with the most spin and the most strongly coupled are given, and none that lies nearly as close to the defect's image in the next cell. The values are for one frozen structure, whose spin can be gathered on fewer atoms than ESR finds. A real centre that hops or tunnels between like distortions shows their average, and one on another of the host's sites may differ.", "approximate_point_group": "Cs", "shells": [{"nucleus": "²⁹Si", "count": 1, "role": "the defect's own", "place_Å": "-0.18 0.00 0.15", "from_the_nearest_atom_with_the_most_spin_Å": 3.28, "neighbours": "5 O at 1.65 to 1.86 Å", "spin_on_each_atom": {"HSE06": -0.025, "DD-PBE0": -0.025, "r²SCAN": -0.026, "PBEsol": -0.02}, "spin_in_its_sphere_in_HSE06": {"s": -0.005, "p": -0.014, "d": -0.007}, "isotropic_a_MHz": {"HSE06": 10.2, "DD-PBE0": 10.3, "r²SCAN": 10.2, "PBEsol": 9.6}, "axial_b_MHz": {"HSE06": -0.13, "DD-PBE0": -0.13, "r²SCAN": -0.1, "PBEsol": -0.09}, "principal_values_in_HSE06_MHz": [10.4, 10.3, 9.98], "axis_of_b_in_HSE06": "0.99 0.00 -0.15"}, {"nucleus": "¹⁷O", "count": 1, "role": "the one with the most spin in HSE06", "place_Å": "-2.87 -0.01 2.01", "neighbours": "2 Hf at 2.08 to 2.13 Å and 1 O at 2.20 Å", "spin_on_each_atom": {"HSE06": 0.868, "DD-PBE0": 0.873, "r²SCAN": 0.846, "PBEsol": 0.806}, "spin_in_its_sphere_in_HSE06": {"s": 0.013, "p": 0.701}, "isotropic_a_MHz": {"HSE06": -13.5, "DD-PBE0": -13.8, "r²SCAN": -26.3, "PBEsol": -8.63}, "core's_part_of_a_in_HSE06_MHz": 27.7, "axial_b_MHz": {"HSE06": -32.2, "DD-PBE0": -32.4, "r²SCAN": -31.5, "PBEsol": -26.8}, "principal_values_in_HSE06_MHz": [-77.9, 18.8, 18.7], "axis_of_b_in_HSE06": "-0.41 0.00 0.91", "quadrupole_coupling_eQVzz/h_MHz": {"HSE06": -15.0, "DD-PBE0": -15.1, "r²SCAN": -14.4, "PBEsol": -11.9}, "η_in_HSE06": 0.33}, {"nucleus": "¹⁷O", "count": 2, "place_Å": "1.24 1.17 0.44", "from_the_nearest_atom_with_the_most_spin_Å": 4.56, "neighbours": "1 Si at 1.86 Å and 2 Hf at 2.28 to 2.30 Å", "spin_on_each_atom": {"HSE06": 0.837, "DD-PBE0": 0.847, "r²SCAN": 0.777, "PBEsol": 0.633}, "spin_in_its_sphere_in_HSE06": {"s": 0.013, "p": 0.686}, "isotropic_a_MHz": {"HSE06": -12.7, "DD-PBE0": -13.0, "r²SCAN": -23.9, "PBEsol": -5.82}, "core's_part_of_a_in_HSE06_MHz": 27.4, "axial_b_MHz": {"HSE06": -31.6, "DD-PBE0": -32.0, "r²SCAN": -29.4, "PBEsol": -22.1}, "principal_values_in_HSE06_MHz": [-75.9, 19.5, 18.4], "axis_of_b_in_HSE06": "-0.58 0.29 0.76", "quadrupole_coupling_eQVzz/h_MHz": {"HSE06": -13.0, "DD-PBE0": -13.2, "r²SCAN": -11.6, "PBEsol": -7.51}, "η_in_HSE06": 0.35}, {"nucleus": "¹⁷O", "count": 1, "place_Å": "2.35 0.00 -1.75", "from_the_nearest_atom_with_the_most_spin_Å": 6.44, "neighbours": "1 O at 1.32 Å and 1 Hf at 2.27 Å", "spin_on_each_atom": {"HSE06": 0.552, "DD-PBE0": 0.554, "r²SCAN": 0.541, "PBEsol": 0.545}, "spin_in_its_sphere_in_HSE06": {"s": 0.01, "p": 0.454}, "isotropic_a_MHz": {"HSE06": -12.9, "DD-PBE0": -13.3, "r²SCAN": -18.8, "PBEsol": -4.52}, "core's_part_of_a_in_HSE06_MHz": 19.9, "axial_b_MHz": {"HSE06": -23.8, "DD-PBE0": -23.9, "r²SCAN": -23.4, "PBEsol": -21.1}, "principal_values_in_HSE06_MHz": [-60.4, 11.9, 9.83], "axis_of_b_in_HSE06": "0.00 1.00 0.00", "quadrupole_coupling_eQVzz/h_MHz": {"HSE06": 14.4, "DD-PBE0": 14.5, "r²SCAN": 14.3, "PBEsol": 12.7}, "η_in_HSE06": 0.97}, {"nucleus": "¹⁷O", "count": 1, "place_Å": "1.04 0.00 -1.77", "from_the_nearest_atom_with_the_most_spin_Å": 5.44, "neighbours": "1 O at 1.32 Å and 2 Hf at 2.27 to 2.81 Å", "spin_on_each_atom": {"HSE06": 0.479, "DD-PBE0": 0.477, "r²SCAN": 0.491, "PBEsol": 0.536}, "spin_in_its_sphere_in_HSE06": {"s": 0.01, "p": 0.401}, "isotropic_a_MHz": {"HSE06": -14.8, "DD-PBE0": -15.2, "r²SCAN": -20.1, "PBEsol": -8.85}, "core's_part_of_a_in_HSE06_MHz": 17.8, "axial_b_MHz": {"HSE06": -19.7, "DD-PBE0": -19.7, "r²SCAN": -19.0, "PBEsol": -16.8}, "principal_values_in_HSE06_MHz": [-54.1, 7.56, 2.18], "axis_of_b_in_HSE06": "0.00 1.00 0.00", "quadrupole_coupling_eQVzz/h_MHz": {"HSE06": -13.5, "DD-PBE0": -13.5, "r²SCAN": -13.4, "PBEsol": -12.2}, "η_in_HSE06": 0.64}, {"nucleus": "¹⁷O", "count": 1, "place_Å": "-3.62 0.01 4.08", "from_the_nearest_atom_with_the_most_spin_Å": 2.2, "neighbours": "1 Si at 1.63 Å and 2 Hf at 2.13 to 2.32 Å", "spin_on_each_atom": {"HSE06": 0.103, "DD-PBE0": 0.1, "r²SCAN": 0.117, "PBEsol": 0.152}, "spin_in_its_sphere_in_HSE06": {"s": 0.01, "p": 0.087}, "isotropic_a_MHz": {"HSE06": -20.4, "DD-PBE0": -20.4, "r²SCAN": -21.6, "PBEsol": -18.3}, "core's_part_of_a_in_HSE06_MHz": 3.29, "axial_b_MHz": {"HSE06": -4.3, "DD-PBE0": -4.17, "r²SCAN": -4.81, "PBEsol": -5.84}, "principal_values_in_HSE06_MHz": [-29.0, -16.2, -16.0], "axis_of_b_in_HSE06": "-0.11 0.00 0.99", "quadrupole_coupling_eQVzz/h_MHz": {"HSE06": 3.91, "DD-PBE0": 3.86, "r²SCAN": 3.82, "PBEsol": 4.14}, "η_in_HSE06": 0.99}, {"nucleus": "¹⁷O", "count": 1, "place_Å": "-0.29 0.00 1.79", "from_the_nearest_atom_with_the_most_spin_Å": 2.59, "neighbours": "1 Si at 1.65 Å and 2 Hf at 2.15 to 2.25 Å", "spin_on_each_atom": {"HSE06": 0.205, "DD-PBE0": 0.197, "r²SCAN": 0.239, "PBEsol": 0.265}, "spin_in_its_sphere_in_HSE06": {"s": 0.005, "p": 0.185}, "isotropic_a_MHz": {"HSE06": -7.08, "DD-PBE0": -7.3, "r²SCAN": -8.83, "PBEsol": -3.29}, "core's_part_of_a_in_HSE06_MHz": 7.71, "axial_b_MHz": {"HSE06": 4.64, "DD-PBE0": 4.47, "r²SCAN": 5.27, "PBEsol": 5.47}, "principal_values_in_HSE06_MHz": [-11.9, -11.5, 2.19], "axis_of_b_in_HSE06": "0.41 0.00 0.91", "quadrupole_coupling_eQVzz/h_MHz": {"HSE06": -2.67, "DD-PBE0": -2.71, "r²SCAN": -2.27, "PBEsol": -1.81}, "η_in_HSE06": 0.83}, {"nucleus": "¹⁷⁷Hf", "count": 1, "place_Å": "1.79 0.00 2.34", "from_the_nearest_atom_with_the_most_spin_Å": 4.68, "neighbours": "8 O at 2.06 to 2.30 Å", "spin_on_each_atom": {"HSE06": -0.019, "DD-PBE0": -0.019, "r²SCAN": -0.018, "PBEsol": -0.013}, "spin_in_its_sphere_in_HSE06": {"s": -0.001, "p": -0.001, "d": -0.018}, "isotropic_a_MHz": {"HSE06": -7.75, "DD-PBE0": -7.76, "r²SCAN": -7.18, "PBEsol": -5.47}, "axial_b_MHz": {"HSE06": 0.27, "DD-PBE0": 0.25, "r²SCAN": 0.37, "PBEsol": 0.55}, "principal_values_in_HSE06_MHz": [-8.09, -7.95, -7.21], "axis_of_b_in_HSE06": "-0.64 0.00 0.77"}], "agreement_between_methods": {"about": "Each is against HSE06. The overlap is 1 − Σ|s − s′|/Σ(|s| + |s′|) over all atoms, and is 1 where their spins are the same. The counts and the mean are over the shells above that have a principal value of 5 MHz or more in HSE06, and the mean is of the changes' sizes, in the principal value whose axis lies nearest to that of HSE06's largest. DD-PBE0 has nearly HSE06's share of exact exchange in this host, so their agreement is little test.", "DD-PBE0": {"overlap_of_the_atoms'_spins": 0.99, "shells_with_the_same_sign_of_a": "8 of 8", "same_strongest_shell": true, "mean_change_in_the_largest_principal_value_percent": 1}, "r²SCAN": {"overlap_of_the_atoms'_spins": 0.96, "shells_with_the_same_sign_of_a": "8 of 8", "same_strongest_shell": true, "mean_change_in_the_largest_principal_value_percent": 9}, "PBEsol": {"overlap_of_the_atoms'_spins": 0.88, "shells_with_the_same_sign_of_a": "8 of 8", "same_strongest_shell": true, "mean_change_in_the_largest_principal_value_percent": 22}}, "host_crystal": {"space_group": "I4_1/amd", "primitive_cell_Å": ["3.2906 3.2906 2.9854", "-3.2906 -3.2906 2.9854", "3.2906 -3.2906 -2.9854"], "supercell_matrix": [[3, 1, 1], [-1, 0, 2], [-2, -3, -2]], "nearest_image_Å": 13.7}, "run_times": ["a rough start in PBEsol or PBEsol+U, an HSE06 relaxation, and the couplings in HSE06 and then in the three other methods, in VASP (179 atoms): 20,275 s on 16 vCPUs (AMD EPYC).", "a rough start in PBEsol or PBEsol+U and an HSE06 relaxation of the other state, in VASP (179 atoms): 53,816 s on 16 vCPUs (Intel Xeon)."]}